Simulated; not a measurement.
{"formula": "NiPd3Si4", "space_group": "P2_1/m", "property": "core-level shift in X-ray photoemission", "of": {"line": "Si 2p", "reference": "silicon, in space group 227"}, "method": {"name": "r²SCAN without spin–orbit coupling, with a core electron lifted to the Fermi level on one atom in a supercell of 64 atoms, and the valence electrons relaxed (ΔSCF). Our own script subtracts the reference crystal's result", "program": "VASP 6.6.1, with our DFT code and pydefect 0.10.1 for a charged supercell's images", "known_error": "In our tests on 43 lines of metals it missed the measured shifts by 0.3 eV on average, and Pd's and Pt's in intermetallics were about 0.6 too high."}, "notes": ["The reference is counted from its valence band's top, so the shift is higher than it would be from its Fermi level, by up to its gap. The reference's hole is corrected for its periodic images, and that is subtracted with it.", "The sites of Si are numbered as the structure lists them, and a value without a site is the mean over its atoms.", "A positive shift is a higher binding energy than the reference's. The initial-state part is from the level's depth in the ground state, and the screening part is positive where the hole is screened less well than in the reference. Satellites, vibrations and surfaces are left out.", "The level's depth is from the crystal's own cell, and the screening part from two runs of the supercell with the same settings, with the hole and without. There the hole's atom is a species of its own, and the others may have softer PAW files.", "The reference was calculated at its measured structure."], "structure": {"cell": {"a": 5.471, "b": 3.431, "c": 12.009, "beta": 90.19}, "sites": [["Ni", "2e", 0.0029, 0.25, 0.1501], ["Pd", "2e", 0.0065, 0.25, 0.6601], ["Pd", "2e", 0.501, 0.25, 0.0936], ["Pd", "2e", 0.5048, 0.25, 0.5995], ["Si", "2e", 0.1565, 0.25, 0.9619], ["Si", "2e", 0.1767, 0.25, 0.463], ["Si", "2e", 0.6821, 0.25, 0.2787], ["Si", "2e", 0.6971, 0.25, 0.7975]], "relaxed_in": "r²SCAN", "starting_structure": "an ordered model of a disordered alloy, made by putting other elements into a structure from the Materials Project or the Crystallography Open Database and relaxing it with the learned potential PET-OMat"}, "values": {"binding_energy_from_the_fermi_level_eV": 99.62, "binding_energy_shift_eV": 0.83, "initial_state_part_eV": 1.32, "screening_part_eV": -0.48, "binding_energy_from_the_fermi_level_by_site_eV": {"Si1": 99.49, "Si2": 99.71, "Si3": 99.62, "Si4": 99.67}, "binding_energy_shift_by_site_eV": {"Si1": 0.7, "Si2": 0.92, "Si3": 0.83, "Si4": 0.88}, "initial_state_part_by_site_eV": {"Si1": 1.16, "Si2": 1.44, "Si3": 1.32, "Si4": 1.35}, "screening_part_by_site_eV": {"Si1": -0.46, "Si2": -0.52, "Si3": -0.49, "Si4": -0.47}, "counted_from": "the Fermi level", "reference_counted_from": "the valence band's top"}, "ground_state": {"method": "r²SCAN", "program": "our DFT code", "energy_above_hull_meV_per_atom": 37, "magnetic_order": "none"}, "run_times": {"this_property": ["Our DFT code, r²SCAN DFPT permittivity and Born charges with their ground state (2 atoms, 9×9×9 k-mesh, further k-points of its own for the field's response): 3 s on 4 vCPUs (AMD EPYC).", "pydefect, image-charge correction: 2 s on 4 vCPUs (AMD EPYC).", "Its runs, timed or not, include those on its reference."]}}